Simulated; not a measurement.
{"formula": "SrAgAsO4", "space_group": "Cmcm", "property": "point defect", "of": {"defect": "N on O's site", "site": ["O", "8f", 0, 0.2521, 0.5593]}, "method": {"name": "HSE06 supercell at one k-point, with the atoms held where r²SCAN left them after a search in PBEsol, and corrected for its size", "program": "VASP 6.6.1, with our DFT code for the band gap and the permittivities, and pydefect 0.10.1 for the correction"}, "notes": ["Each charge's spin was chosen at a k-point that splits degenerate levels, and in PBEsol unless another came close there, so a higher one may be the true one. Only the nearest neighbours are listed, so longer bonds may be left out.", "The remaining notes are on the crystal's structure and ground state.", "r²SCAN puts Cu's and Ag's filled d levels too high, so such a compound's gap is typically 0.8 to 1.5 eV too narrow, and can close."], "caution": "Some of these results are doubtful; see the notes after them.", "structure": {"cell": {"a": 6.1, "b": 9.677, "c": 7.206}, "sites": [["Ag", "4c", 0, 0.3146, 0.25], ["Sr", "4a", 0, 0, 0], ["As", "4c", 0, 0.647, 0.25], ["O", "8f", 0, 0.2521, 0.5593], ["O", "8g", 0.2231, 0.541, 0.25]], "relaxed_in": "r²SCAN", "starting_structure": "a calculated one, made by putting other elements into a structure from the Materials Project or the Crystallography Open Database and relaxing it with the learned potential PET-OMat"}, "values": {"host_band_gap_eV": 3.12, "stable_charges": [1, 0, -1], "transition_levels": [{"charges": "+1/0", "above_valence_band_eV": 0.54, "below_conduction_band_eV": 2.58}, {"charges": "0/-1", "above_valence_band_eV": 1.55, "below_conduction_band_eV": 1.57}]}, "ground_state": {"method": "r²SCAN", "program": "our DFT code", "energy_above_hull_meV_per_atom": 37, "magnetic_order": "none"}, "notes_on_the_results": {"notes": ["Charges from +1 to −1 were calculated, in a supercell of 84 atoms whose images lie 9.7 Å apart. There, at one mean-value k-point, away from Γ, VASP relaxed 13 defect structures with PBEsol, and then, with r²SCAN, the best at each charge that the defect held. A relaxation stops, often at its first step in the second functional, once it is predicted to gain under 4 meV more in the first or 8 meV in the second, and that gain is counted. One that runs out of steps may have up to 50 meV left. The size correction (after Kumagai and Oba) uses a static permittivity of 7.4 to 13.7 by axis. Of two sites it is on the one that is lowest at a charge of −1, by 0.27 eV in PBEsol. Its other charges were started only there, and on another site its levels may differ.", "VASP then ran HSE06 on three of the defect's structures and on the perfect cell, with the atoms held. Those are the states that were stable in r²SCAN or might become so, and the hybrid hasn't tested any other charge. The valence-band top is the perfect cell's highest level, moved by r²SCAN's step from its k-point to the true top, and the gap of 3.1 eV is HSE06's by our DFT code.", "As the Fermi level rises through the gap, the defect's charge goes from +1 to 0, then −1. (+1/0) lies 0.54 eV above the valence-band top and 2.58 eV below the conduction-band bottom. (0/−1) lies 1.55 eV above the valence-band top and 1.57 eV below the conduction-band bottom.", "Counting from the valence-band top, the study from r²SCAN's energies, in the same gap, has (+1/0) at 0.81 eV; (0/−1) at 1.60 eV.", "At a charge of −1, it has 1 As at 1.75 Å, 2 Ag at 2.21 to 2.29 Å and 1 Sr at 2.52 Å, where O had 1 As at 1.69 Å, 1 Ag at 2.31 Å and 1 Sr at 2.48 Å, and lies 0.6 Å off the site, and 2 O atoms have moved 0.6 to 0.7 Å off their sites. At a charge of 0, with one unpaired electron and 69% of the atoms' spin on one N, it has 1 As at 1.80 Å, 2 Ag at 2.21 to 2.49 Å and 1 Sr at 2.63 Å, where O had 1 As at 1.69 Å, 1 Ag at 2.31 Å and 1 Sr at 2.48 Å, and lies 0.4 Å off the site. At a charge of +1, with two unpaired electrons and 51% of the atoms' spin on one N, it has 1 As at 1.85 Å and 2 Ag at 2.14 to 2.43 Å, where O had 1 As at 1.69 Å, 1 Ag at 2.31 Å and 1 Sr at 2.48 Å (of which 1 Sr is now 2.81 Å away), and lies 0.4 Å off the site.", "In the study in r²SCAN, the last hole at a charge of +1 is bound hardly more deeply, if at all, than one that traps itself in the perfect crystal, which gains 0.76 eV with its self-interaction avoided. So it may belong or pass to the host, and that charge may not be stable. HSE06 often makes so wide a gap too narrow, by a few tenths of an eV or, in the widest, by over 2 eV, so levels may lie further from one edge or both than is given, and one just inside the true gap may be missed."], "on_the_method": {"known_error": "Only two deep acceptors' levels were checked, which were 0.06 and 0.13 eV deeper than measured."}}, "run_times": {"this_property": ["Our DFT code, r²SCAN single point (14 atoms, 48 k-points): 7 s on 4 vCPUs (Intel Xeon).", "Our DFT code, HSE06 single point with band energies (14 atoms, 48 k-points, bands at 3 k-points): 52 s on 16 vCPUs (AMD EPYC).", "Our DFT code, r²SCAN single point with band energies (14 atoms, 90 k-points, bands at 4 k-points): 12 s on 4 vCPUs (Intel Xeon).", "Our DFT code, r²SCAN DFPT Γ-point phonons, permittivity and Born charges with their ground state (14 atoms, 72 k-points, further k-points of its own for the field's response): 6.0 min on 4 vCPUs (AMD EPYC 7R43).", "pydefect, finite-size charge corrections, 14 runs: 2 to 4 s each on 4 vCPUs, summing to 33 s.", "Its runs, timed or not, include those on the perfect crystal, and the semilocal search for the defect's structures."]}}